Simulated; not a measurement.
{"formula": "Sr5Ge2N6", "space_group": "C2/c", "property": "point defect", "of": {"defect": "Ge vacancy"}, "method": {"name": "HSE06 supercell at one k-point, with the atoms held where r²SCAN left them after a search in PBEsol, and corrected for its size", "program": "VASP 6.6.1, with our DFT code for the band gap and the permittivities, and pydefect 0.10.1 for the correction", "known_error": "This sort of defect wasn't checked systematically, but donors' levels deeper than 0.1 eV were 0.3 eV from measured ones on average, and anion vacancies' 0.5 eV."}, "notes": ["Charges from +2 to −4 were calculated, in a supercell of 78 atoms whose images lie 10.4 Å apart. There, at one mean-value k-point, away from Γ, VASP relaxed 59 defect structures with PBEsol, and then, with r²SCAN, the best at each charge that the defect held. A relaxation stops, often at its first step in the second functional, once it is predicted to gain under 4 meV more in the first or 8 meV in the second, and that gain is counted. One that runs out of steps may have up to 50 meV left. The size correction (after Kumagai and Oba) uses a static permittivity of 17 to 37 by axis.", "VASP then ran HSE06 on six of the defect's structures and on the perfect cell, with the atoms held. Those are the states that were stable in r²SCAN or might become so, and the hybrid hasn't tested any other charge. The valence-band top is the perfect cell's highest level, moved by r²SCAN's step from its k-point to the true top, and the gap of 2.5 eV is HSE06's by our DFT code.", "Only the nearest neighbours are listed, so longer bonds may be left out.", "The remaining notes are on the crystal's structure and ground state.", "The gap in r²SCAN is typically 20 to 30% too narrow, by our tests."], "caution": "Some of these results are doubtful; see the notes after them.", "values": {"host_band_gap_eV": 2.51, "stable_charges": null, "transition_levels": [{"charges": "+2/0", "above_valence_band_eV": null, "below_conduction_band_eV": null}, {"charges": "0/-1", "above_valence_band_eV": 2.24, "below_conduction_band_eV": 0.26}, {"charges": "-1/-4", "above_valence_band_eV": null, "below_conduction_band_eV": null}]}, "structure": {"cell": {"a": 10.381, "b": 6.556, "c": 13.561, "beta": 100.17}, "sites": [["Sr", "4e", 0, 0.1215, 0.25], ["Sr", "8f", 0.0581, 0.2344, 0.9968], ["Sr", "8f", 0.1553, 0.4122, 0.7155], ["Ge", "8f", 0.223, 0.3746, 0.4239], ["N", "8f", 0.0564, 0.4613, 0.373], ["N", "8f", 0.1484, 0.0435, 0.6483], ["N", "8f", 0.2169, 0.0744, 0.4364]], "relaxed_in": "r²SCAN", "starting_structure": "a calculated one from the Materials Project"}, "ground_state": {"method": "r²SCAN", "program": "our DFT code", "energy_above_hull_meV_per_atom": 0, "magnetic_order": "none"}, "notes_on_the_results": {"notes": ["The study in r²SCAN has these doubts. The closed shell at a charge of −2 came out unstable beside a stable open one, from whose structure it wasn't started. So a lower form or spin of it may have been missed, and its energy and levels aren't settled. That charge may be the lowest in mid-gap, so the energy there isn't settled. There is only a bound on the energy at a charge of +1, so the levels on either side aren't settled, and nor is the energy in mid-gap. The hybrid ran only on its structures, so a level beside a charge of −2 isn't settled here either.", "As the Fermi level rises through the gap, the defect's charge seems to go from +2 to 0, then −1, then −4. (+2/0) isn't settled: at a charge of +1, the search for a trapped electron found only one that has at most a quarter of its orbital on any one atom, and whose depth this method can't give. Such a carrier can still be a small polaron that one atom shares with its neighbours. By r²SCAN or r²SCAN+rVV10, with the self-interaction taken out, most that we examined had over two thirds of their orbital on seven atoms. Whatever that state's energy, the charges +2 and 0 cross 1.83 eV above the valence-band top and 0.68 eV below the conduction-band bottom. The charge of 0 may not be stable at all, since the state at a charge of +1 may lie lower. (0/−1) lies 2.24 eV above the valence-band top and 0.26 eV below the conduction-band bottom. (−1/−4) isn't settled, and came out 2.39 eV above the valence-band top and 0.12 eV below the conduction-band bottom. It takes more than one electron at once (negative U), and there the charge −2 lies 0.16 eV higher and −3 lies 0.14 eV higher.", "Counting from the valence-band top, the study from r²SCAN's energies, in the same gap, has (+2/0) unsettled at 1.81 eV; (0/−1) at 2.01 eV; (−1/−4) at 2.34 eV. Not all of that study's levels are settled.", "At a charge of −4, its 4 nearest N (at first 1.84 to 1.98 Å away) move by 0.3 to 0.5 Å outwards. At a charge of −1, with one unpaired electron and 85% of the atoms' spin on two N, one N atom nearby moves 1.5 Å, and then has 1 N at 1.35 Å. At a charge of 0, one N atom nearby moves 2.4 Å, into the empty site, and then has 2 N at 1.31 to 1.35 Å. At a charge of +2, one N atom nearby moves 2.2 Å, into the empty site, and then has 2 N at 1.32 to 1.35 Å.", "At a charge of 0, HSE06 leaves a force of 0.7 eV/Å, net of any in the perfect cell, on an atom, so that state might gain up to some tenths of an eV by relaxing.", "At a charge of −2 or above, the vacancy's holes can bond the anions around it in many ways. So further starting structures brought those anions together, or moved one towards the empty site. The most promising new structures, if any, were also relaxed in r²SCAN, and count where it finds them clearly lower. A still lower one isn't ruled out. That near the conduction-band bottom, and at so high a charge, (−1/−4) may not lie in the gap at all, given the error of the correction for the cell's size.", "HSE06 often makes so wide a gap too narrow, by a few tenths of an eV or, in the widest, by over 2 eV, so levels may lie further from one edge or both than is given, and one just inside the true gap may be missed."]}, "run_times": {"this_property": ["Our DFT code, r²SCAN single point (26 atoms, 24 k-points): 23 s on 4 vCPUs (AMD EPYC).", "Our DFT code, HSE06 single point with band energies (26 atoms, 30 k-points, bands at 3 k-points): 4.0 min on 16 vCPUs (AMD EPYC).", "Our DFT code, r²SCAN single point with band energies (26 atoms, 50 k-points, bands at 4 k-points): 26 s on 16 vCPUs (Intel Xeon).", "Our DFT code, r²SCAN DFPT Γ-point phonons, permittivity and Born charges with their ground state (26 atoms, 32 k-points, further k-points of its own for the field's response): 2.4 min on 16 vCPUs (AMD EPYC).", "Our DFT code, r²SCAN DFPT Γ-point phonons with their ground state (26 atoms, 147 k-points): 4.1 min on 16 vCPUs (AMD EPYC).", "pydefect, finite-size charge corrections, 63 runs: 2 to 7 s each on 4 vCPUs, summing to 3.2 min.", "Its runs, timed or not, include those on the perfect crystal, and the semilocal search for the defect's structures."]}}